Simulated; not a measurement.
{"material": "amorphous Sr₀.₈In₀.₂O₀.₆₇N₀.₂₉ on 4H-SiC", "family": "amorphous insulators on GaN and silicon carbide", "design": {"channel": "4H-SiC", "host": "Sr", "guest": "In", "share": 0.2, "nitrogen": 0.3}, "what": "one periodic stack of amorphous Sr₀.₈In₀.₂O₀.₆₇N₀.₂₉ and 4H-SiC(0001), with two interfaces", "formula": "In10Sr41C120H24N18O41Si120", "method": "Quenched from the melt with the learned potential PET-MAD, and partly relaxed in r²SCAN with the channel's inner planes held. The barriers use this stack's line-up, HSE06 edges for the channel, and dielectric-dependent PBE0 edges for the vibrating glass. The channel is two mirrored halves, whose backs are capped with hydrogen and face each other across a gap.", "check_against_measurements": {"summary": "Barriers for holes were compared with 18 photoemission values from three groups, mostly of simple oxides on GaN. A change of insulator within one group's values was 0.63 eV off, against 1.03 eV for predicting no change, but among the metal oxides alone it was hardly better than predicting no change. Barriers for electrons failed the same check (1.6 eV off, no better than no change), and oxynitrides, the interface's own dipole and the other properties are unchecked.", "properties": {"barrier for holes": {"bar": "missed, with an error in a change of 0.63 eV, where 0.5 was allowed and predicting no change gives 1.03", "least_change_taken_as_resolved": "0.65 eV"}}, "failed": {"barrier for electrons": "an error in a change of 1.63 eV, against a bar of 0.50 and 1.60 for predicting no change"}}, "known_limit": "Against 12 measured cases on GaN and SiC, ten of this method's conduction edges were within about 0.8 eV, as often high as low. MgO's was about 3 eV too low, and that of an oxide of Al and Ti 1.5 eV too high. So a change in the barrier for electrons between insulators was no better than predicting none.", "caveats": ["By our own rule, a cell is partly crystallised if its cations' strongest Bragg peak is over half a perfect crystal's. Glassy ones have 0.15 to 0.4 of it, and some lie between.", "The hybrid's gaps of these glasses can miss those of real films by about 2 eV either way. Silica's is 9.9 eV against a measured 8.9 (Afanas'ev and Stesmans, 2000), and MgO's barriers on GaN are 2.3 eV for holes and 0.1 for electrons, against a measured 1.2 and 2.8 (Supardan and colleagues, 2019)."], "quench_ps": 13.8, "partly_crystallised": false, "strongest_bragg_peak_of_the_cations": 0.208, "barriers_ev": {"electrons": null, "holes": null}, "r2scan_gap_at_one_k_point_ev": 0.028, "largest_force_left_ev_angstrom": 0.304, "structure_from_learned_potential": {"lattice_angstrom": [[9.228, 5.328, 0.0], [-9.228, 5.328, 0.0], [0.0, 0.0, 52.182]], "sites_fractional": [["Si", 0.9991, 0.5008, 0.529], ["Si", 0.1715, 0.8351, 0.5288], ["Si", 0.9936, 0.9921, 0.5273], ["Si", 0.1662, 0.3282, 0.5279], ["Si", 0.3386, 0.6733, 0.5264], ["Si", 0.3407, 0.1699, 0.5282], ["Si", 0.5108, 0.5165, 0.5252], ["Si", 0.6644, 0.8514, 0.521], ["Si", 0.5223, 0.9997, 0.5222], ["Si", 0.67, 0.3298, 0.5252], ["Si", 0.8179, 0.6614, 0.525], ["Si", 0.8124, 0.144, 0.5235], ["C", 0.1669, 0.6664, 0.5151], ["C", 0.3432, 0.0018, 0.5158], ["C", 0.1674, 0.1614, 0.5153], ["C", 0.3329, 0.5001, 0.515], ["C", 0.4933, 0.8278, 0.5093], ["C", 0.5045, 0.3394, 0.5146], ["C", 0.6677, 0.6792, 0.5107], ["C", 0.8408, 0.0003, 0.5106], ["C", 0.6686, 0.1713, 0.5098], ["C", 0.8335, 0.5, 0.5138], ["C", 0.9992, 0.8287, 0.5152], ["C", 0.9941, 0.3265, 0.5162], ["Si", 0.1661, 0.6666, 0.4782], ["Si", 0.3349, 0.0002, 0.478], ["Si", 0.1667, 0.1656, 0.4782], ["Si", 0.3331, 0.4999, 0.4779], ["Si", 0.498, 0.8315, 0.4749], ["Si", 0.5004, 0.3343, 0.4778], ["Si", 0.6669, 0.6687, 0.4759], ["Si", 0.8356, 0.0003, 0.4756], ["Si", 0.6671, 0.168, 0.4752], ["Si", 0.834, 0.5001, 0.4776], ["Si", 0.9999, 0.8322, 0.4781], ["Si", 0.9984, 0.3319, 0.4783], ["C", 0.1667, 0.5, 0.465], ["C", 0.3333, 0.8333, 0.465], ["C", 0.1667, 1.0, 0.465], ["C", 0.3333, 0.3333, 0.465], ["C", 0.5, 0.6667, 0.465], ["C", 0.5, 0.1667, 0.465], ["C", 0.6667, 0.5, 0.465], ["C", 0.8333, 0.8333, 0.465], ["C", 0.6667, 1.0, 0.465], ["C", 0.8333, 0.3333, 0.465], ["C", 0.0, 0.6667, 0.465], ["C", 0.0, 0.1667, 0.465], ["Si", 0.1667, 0.5, 0.4287], ["Si", 0.3333, 0.8333, 0.4287], ["Si", 0.1667, 1.0, 0.4287], ["Si", 0.3333, 0.3333, 0.4287], ["Si", 0.5, 0.6667, 0.4287], ["Si", 0.5, 0.1667, 0.4287], ["Si", 0.6667, 0.5, 0.4287], ["Si", 0.8333, 0.8333, 0.4287], ["Si", 0.6667, 1.0, 0.4287], ["Si", 0.8333, 0.3333, 0.4287], ["Si", 0.0, 0.6667, 0.4287], ["Si", 0.0, 0.1667, 0.4287], ["C", 0.1667, 0.6667, 0.4166], ["C", 0.3333, 0.0, 0.4166], ["C", 0.1667, 0.1667, 0.4166], ["C", 0.3333, 0.5, 0.4166], ["C", 0.5, 0.8333, 0.4166], ["C", 0.5, 0.3333, 0.4166], ["C", 0.6667, 0.6667, 0.4166], ["C", 0.8333, 0.0, 0.4166], ["C", 0.6667, 0.1667, 0.4166], ["C", 0.8333, 0.5, 0.4166], ["C", 0.0, 0.8333, 0.4166], ["C", 0.0, 0.3333, 0.4166], ["Si", 0.1667, 0.6667, 0.3804], ["Si", 0.3333, 0.0, 0.3804], ["Si", 0.1667, 0.1667, 0.3804], ["Si", 0.3333, 0.5, 0.3804], ["Si", 0.5, 0.8333, 0.3804], ["Si", 0.5, 0.3333, 0.3804], ["Si", 0.6667, 0.6667, 0.3804], ["Si", 0.8333, 0.0, 0.3804], ["Si", 0.6667, 0.1667, 0.3804], ["Si", 0.8333, 0.5, 0.3804], ["Si", 0.0, 0.8333, 0.3804], ["Si", 0.0, 0.3333, 0.3804], ["C", 1.0, 0.5, 0.3685], ["C", 0.1667, 0.8333, 0.3685], ["C", 0.0, 0.0, 0.3685], ["C", 0.1667, 0.3333, 0.3685], ["C", 0.3333, 0.6667, 0.3685], ["C", 0.3333, 0.1667, 0.3685], ["C", 0.5, 0.5, 0.3685], ["C", 0.6667, 0.8333, 0.3685], ["C", 0.5, 1.0, 0.3685], ["C", 0.6667, 0.3333, 0.3685], ["C", 0.8333, 0.6667, 0.3685], ["C", 0.8333, 0.1667, 0.3685], ["Si", 1.0, 0.5, 0.3322], ["Si", 0.1667, 0.8333, 0.3322], ["Si", 0.0, 0.0, 0.3322], ["Si", 0.1667, 0.3333, 0.3322], ["Si", 0.3333, 0.6667, 0.3322], ["Si", 0.3333, 0.1667, 0.3322], ["Si", 0.5, 0.5, 0.3322], ["Si", 0.6667, 0.8333, 0.3322], ["Si", 0.5, 1.0, 0.3322], ["Si", 0.6667, 0.3333, 0.3322], ["Si", 0.8333, 0.6667, 0.3322], ["Si", 0.8333, 0.1667, 0.3322], ["C", 0.1667, 0.6667, 0.3201], ["C", 0.3333, 0.0, 0.3201], ["C", 0.1667, 0.1667, 0.3201], ["C", 0.3333, 0.5, 0.3201], ["C", 0.5, 0.8333, 0.3201], ["C", 0.5, 0.3333, 0.3201], ["C", 0.6667, 0.6667, 0.3201], ["C", 0.8333, 0.0, 0.3201], ["C", 0.6667, 0.1667, 0.3201], ["C", 0.8333, 0.5, 0.3201], ["C", 0.0, 0.8333, 0.3201], ["C", 0.0, 0.3333, 0.3201], ["H", 0.1667, 0.6667, 0.2996], ["H", 0.3333, 0.0, 0.2996], ["H", 0.1667, 0.1667, 0.2996], ["H", 0.3333, 0.5, 0.2996], ["H", 0.5, 0.8333, 0.2996], ["H", 0.5, 0.3333, 0.2996], ["H", 0.6667, 0.6667, 0.2996], ["H", 0.8333, 0.0, 0.2996], ["H", 0.6667, 0.1667, 0.2996], ["H", 0.8333, 0.5, 0.2996], ["H", 0.0, 0.8333, 0.2996], ["H", 0.0, 0.3333, 0.2996], ["Si", 0.0028, 0.5069, 0.9988], ["Si", 0.188, 0.8354, 0.003], ["Si", 0.0063, 0.0044, 0.9984], ["Si", 0.1778, 0.3472, 0.9986], ["Si", 0.3305, 0.6871, 0.0043], ["Si", 0.3354, 0.1661, 0.9983], ["Si", 0.4854, 0.4981, 0.9988], ["Si", 0.6618, 0.8326, 0.9995], ["Si", 0.478, 0.9794, 0.0021], ["Si", 0.6643, 0.3298, 0.9973], ["Si", 0.8312, 0.6682, 0.9957], ["Si", 0.8327, 0.1633, 0.9973], ["C", 0.1589, 0.6625, 0.0156], ["C", 0.334, 0.0074, 0.0149], ["C", 0.1705, 0.173, 0.0108], ["C", 0.3326, 0.5125, 0.0131], ["C", 0.5056, 0.8352, 0.0151], ["C", 0.4993, 0.3355, 0.0107], ["C", 0.6632, 0.665, 0.0101], ["C", 0.8345, 0.998, 0.0108], ["C", 0.6596, 0.1581, 0.0096], ["C", 0.8314, 0.5001, 0.0099], ["C", 0.0073, 0.8341, 0.0094], ["C", 0.0003, 0.3347, 0.0096], ["Si", 0.1645, 0.665, 0.0502], ["Si", 0.3336, 0.0021, 0.0497], ["Si", 0.1673, 0.1679, 0.0474], ["Si", 0.3333, 0.5019, 0.0487], ["Si", 0.5018, 0.8337, 0.05], ["Si", 0.5003, 0.3341, 0.0473], ["Si", 0.6659, 0.6656, 0.0471], ["Si", 0.8337, 0.9999, 0.0475], ["Si", 0.6651, 0.1649, 0.0472], ["Si", 0.8326, 0.5004, 0.0469], ["Si", 0.0012, 0.8331, 0.0472], ["Si", 0.0003, 0.3334, 0.0471], ["C", 0.1667, 0.5, 0.0602], ["C", 0.3333, 0.8333, 0.0602], ["C", 0.1667, 1.0, 0.0602], ["C", 0.3333, 0.3333, 0.0602], ["C", 0.5, 0.6667, 0.0602], ["C", 0.5, 0.1667, 0.0602], ["C", 0.6667, 0.5, 0.0602], ["C", 0.8333, 0.8333, 0.0602], ["C", 0.6667, 1.0, 0.0602], ["C", 0.8333, 0.3333, 0.0602], ["C", 0.0, 0.6667, 0.0602], ["C", 0.0, 0.1667, 0.0602], ["Si", 0.1667, 0.5, 0.0965], ["Si", 0.3333, 0.8333, 0.0965], ["Si", 0.1667, 1.0, 0.0965], ["Si", 0.3333, 0.3333, 0.0965], ["Si", 0.5, 0.6667, 0.0965], ["Si", 0.5, 0.1667, 0.0965], ["Si", 0.6667, 0.5, 0.0965], ["Si", 0.8333, 0.8333, 0.0965], ["Si", 0.6667, 1.0, 0.0965], ["Si", 0.8333, 0.3333, 0.0965], ["Si", 0.0, 0.6667, 0.0965], ["Si", 0.0, 0.1667, 0.0965], ["C", 0.1667, 0.6667, 0.1086], ["C", 0.3333, 0.0, 0.1086], ["C", 0.1667, 0.1667, 0.1086], ["C", 0.3333, 0.5, 0.1086], ["C", 0.5, 0.8333, 0.1086], ["C", 0.5, 0.3333, 0.1086], ["C", 0.6667, 0.6667, 0.1086], ["C", 0.8333, 0.0, 0.1086], ["C", 0.6667, 0.1667, 0.1086], ["C", 0.8333, 0.5, 0.1086], ["C", 0.0, 0.8333, 0.1086], ["C", 0.0, 0.3333, 0.1086], ["Si", 0.1667, 0.6667, 0.1448], ["Si", 0.3333, 0.0, 0.1448], ["Si", 0.1667, 0.1667, 0.1448], ["Si", 0.3333, 0.5, 0.1448], ["Si", 0.5, 0.8333, 0.1448], ["Si", 0.5, 0.3333, 0.1448], ["Si", 0.6667, 0.6667, 0.1448], ["Si", 0.8333, 0.0, 0.1448], ["Si", 0.6667, 0.1667, 0.1448], ["Si", 0.8333, 0.5, 0.1448], ["Si", 0.0, 0.8333, 0.1448], ["Si", 0.0, 0.3333, 0.1448], ["C", 1.0, 0.5, 0.1567], ["C", 0.1667, 0.8333, 0.1567], ["C", 0.0, 0.0, 0.1567], ["C", 0.1667, 0.3333, 0.1567], ["C", 0.3333, 0.6667, 0.1567], ["C", 0.3333, 0.1667, 0.1567], ["C", 0.5, 0.5, 0.1567], ["C", 0.6667, 0.8333, 0.1567], ["C", 0.5, 1.0, 0.1567], ["C", 0.6667, 0.3333, 0.1567], ["C", 0.8333, 0.6667, 0.1567], ["C", 0.8333, 0.1667, 0.1567], ["Si", 1.0, 0.5, 0.193], ["Si", 0.1667, 0.8333, 0.193], ["Si", 0.0, 0.0, 0.193], ["Si", 0.1667, 0.3333, 0.193], ["Si", 0.3333, 0.6667, 0.193], ["Si", 0.3333, 0.1667, 0.193], ["Si", 0.5, 0.5, 0.193], ["Si", 0.6667, 0.8333, 0.193], ["Si", 0.5, 1.0, 0.193], ["Si", 0.6667, 0.3333, 0.193], ["Si", 0.8333, 0.6667, 0.193], ["Si", 0.8333, 0.1667, 0.193], ["C", 0.1667, 0.6667, 0.2051], ["C", 0.3333, 0.0, 0.2051], ["C", 0.1667, 0.1667, 0.2051], ["C", 0.3333, 0.5, 0.2051], ["C", 0.5, 0.8333, 0.2051], ["C", 0.5, 0.3333, 0.2051], ["C", 0.6667, 0.6667, 0.2051], ["C", 0.8333, 0.0, 0.2051], ["C", 0.6667, 0.1667, 0.2051], ["C", 0.8333, 0.5, 0.2051], ["C", 0.0, 0.8333, 0.2051], ["C", 0.0, 0.3333, 0.2051], ["H", 0.1667, 0.6667, 0.2256], ["H", 0.3333, 0.0, 0.2256], ["H", 0.1667, 0.1667, 0.2256], ["H", 0.3333, 0.5, 0.2256], ["H", 0.5, 0.8333, 0.2256], ["H", 0.5, 0.3333, 0.2256], ["H", 0.6667, 0.6667, 0.2256], ["H", 0.8333, 0.0, 0.2256], ["H", 0.6667, 0.1667, 0.2256], ["H", 0.8333, 0.5, 0.2256], ["H", 0.0, 0.8333, 0.2256], ["H", 0.0, 0.3333, 0.2256], ["N", 0.8504, 0.9204, 0.9085], ["N", 0.9494, 0.7176, 0.7009], ["Sr", 0.4563, 0.9948, 0.5824], ["O", 0.1311, 0.3229, 0.9007], ["Sr", 0.5252, 0.9694, 0.714], ["N", 0.6552, 0.2235, 0.7318], ["O", 0.6651, 0.3183, 0.9666], ["O", 0.1036, 0.2367, 0.736], ["O", 0.8328, 0.933, 0.6635], ["O", 0.89, 0.3469, 0.8508], ["Sr", 0.1905, 0.7394, 0.6896], ["Sr", 0.7733, 0.3733, 0.6292], ["O", 0.9901, 0.537, 0.7566], ["N", 0.4934, 0.2423, 0.8505], ["Sr", 0.011, 0.8611, 0.8845], ["Sr", 0.9538, 0.3922, 0.8054], ["O", 0.5616, 0.4879, 0.731], ["Sr", 0.3723, 0.0878, 0.6511], ["N", 0.7375, 0.621, 0.5563], ["Sr", 0.0677, 0.1535, 0.6591], ["Sr", 0.8611, 0.0341, 0.7588], ["O", 0.5895, 0.5136, 0.8964], ["In", 0.2365, 0.6748, 0.7589], ["O", 0.2086, 0.9786, 0.9138], ["O", 0.9572, 0.9739, 0.558], ["O", 0.3515, 0.175, 0.5594], ["Sr", 0.1488, 0.1266, 0.5866], ["O", 0.5096, 0.6153, 0.6764], ["N", 0.0178, 0.6077, 0.6475], ["Sr", 0.38, 0.6677, 0.9468], ["O", 0.3364, 0.2223, 0.6903], ["In", 0.5611, 0.3145, 0.7072], ["Sr", 0.871, 0.9669, 0.8198], ["O", 0.9844, 0.195, 0.7966], ["In", 0.3072, 0.8715, 0.8946], ["Sr", 0.1883, 0.1673, 0.9364], ["N", 0.9289, 0.8441, 0.7665], ["Sr", 0.96, 0.3476, 0.7244], ["Sr", 0.619, 0.4725, 0.9412], ["O", 0.5522, 0.8759, 0.6111], ["Sr", 0.3373, 0.4488, 0.7074], ["O", 0.3772, 0.7104, 0.5565], ["Sr", 0.5578, 0.3804, 0.5834], ["Sr", 0.655, 0.122, 0.8334], ["O", 0.654, 0.8706, 0.7315], ["Sr", 0.3684, 0.3838, 0.8741], ["Sr", 0.7163, 0.4378, 0.7602], ["O", 0.3824, 0.9468, 0.8156], ["O", 0.3694, 0.5975, 0.8595], ["In", 0.5424, 0.3638, 0.8157], ["Sr", 0.4442, 0.752, 0.8213], ["O", 0.463, 0.8525, 0.9151], ["N", 0.8266, 0.6792, 0.9631], ["Sr", 0.1255, 0.509, 0.8747], ["Sr", 0.2216, 0.5254, 0.585], ["In", 0.859, 0.2788, 0.5749], ["O", 0.1309, 0.0156, 0.6298], ["O", 0.3207, 0.1464, 0.7734], ["Sr", 0.8752, 0.14, 0.8858], ["N", 0.2498, 0.3941, 0.9668], ["O", 0.0093, 0.0075, 0.9671], ["O", 0.6567, 0.9102, 0.7931], ["Sr", 0.4234, 0.7151, 0.6457], ["O", 0.1725, 0.3262, 0.559], ["Sr", 0.2169, 0.0844, 0.7316], ["Sr", 0.9798, 0.3581, 0.9383], ["N", 0.4067, 0.461, 0.9666], ["Sr", 0.7243, 0.7583, 0.7001], ["O", 0.7639, 0.2538, 0.9106], ["Sr", 0.605, 0.0876, 0.9429], ["O", 0.9104, 0.255, 0.6483], ["O", 0.1779, 0.8483, 0.5599], ["O", 0.1016, 0.9652, 0.8401], ["Sr", 0.7165, 0.3857, 0.8793], ["In", 0.8169, 0.8585, 0.946], ["Sr", 0.9568, 0.6844, 0.5824], ["O", 0.729, 0.5811, 0.6165], ["O", 0.0402, 0.5457, 0.9685], ["In", 0.3226, 0.0232, 0.8495], ["O", 0.5235, 0.1935, 0.6149], ["In", 0.8629, 0.5275, 0.6801], ["O", 0.6317, 0.8334, 0.9683], ["Sr", 0.594, 0.6999, 0.7653], ["Sr", 0.9226, 0.7901, 0.6434], ["N", 0.9963, 0.5001, 0.5617], ["Sr", 0.1582, 0.9291, 0.7956], ["Sr", 0.2264, 0.3139, 0.7793], ["O", 0.1026, 0.6725, 0.904], ["O", 0.3359, 0.1379, 0.9682], ["N", 0.2504, 0.8472, 0.738], ["Sr", 0.5073, 0.456, 0.6465], ["O", 0.1377, 0.4918, 0.6925], ["N", 0.6596, 0.9939, 0.5455], ["Sr", 0.0865, 0.7746, 0.9463], ["O", 0.6885, 0.2878, 0.7974], ["O", 0.4328, 0.9175, 0.6703], ["In", 0.0978, 0.4591, 0.6496], ["O", 0.8335, 0.1618, 0.9664], ["Sr", 0.6949, 0.0342, 0.6467], ["In", 0.9978, 0.7402, 0.7411], ["Sr", 0.6735, 0.8137, 0.5801], ["N", 0.3195, 0.5832, 0.7814], ["O", 0.7137, 0.9531, 0.8534], ["N", 0.5858, 0.5777, 0.5559], ["O", 0.6685, 0.2894, 0.5555], ["N", 0.3306, 0.8291, 0.9793], ["Sr", 0.5978, 0.7659, 0.8861], ["N", 0.6581, 0.363, 0.6703], ["Sr", 0.5069, 0.0687, 0.7744], ["N", 0.2632, 0.4412, 0.6304]]}, "structure_after_r2scan": {"lattice_angstrom": [[9.228, 5.328, 0.0], [-9.228, 5.328, 0.0], [0.0, 0.0, 52.182]], "sites_fractional": [["Si", 0.9972, 0.4998, 0.529], ["Si", 0.1723, 0.8336, 0.5285], ["Si", 0.9922, 0.9894, 0.527], ["Si", 0.166, 0.3297, 0.528], ["Si", 0.3393, 0.6707, 0.5263], ["Si", 0.3387, 0.1679, 0.528], ["Si", 0.5075, 0.5106, 0.5243], ["Si", 0.6653, 0.8514, 0.5207], ["Si", 0.5216, 0.9987, 0.522], ["Si", 0.6678, 0.3267, 0.5247], ["Si", 0.8154, 0.6579, 0.5242], ["Si", 0.8124, 0.1434, 0.5234], ["C", 0.1672, 0.6651, 0.5153], ["C", 0.3419, 0.0008, 0.5159], ["C", 0.1659, 0.1611, 0.5158], ["C", 0.3323, 0.4985, 0.5147], ["C", 0.4929, 0.8265, 0.5095], ["C", 0.5025, 0.3356, 0.5143], ["C", 0.6653, 0.677, 0.5108], ["C", 0.841, 0.9997, 0.5106], ["C", 0.6683, 0.1698, 0.5097], ["C", 0.8315, 0.4974, 0.5137], ["C", 0.9981, 0.8262, 0.5155], ["C", 0.9942, 0.3269, 0.5165], ["Si", 0.1663, 0.6662, 0.4783], ["Si", 0.3353, 0.9999, 0.4779], ["Si", 0.1664, 0.1655, 0.4783], ["Si", 0.3329, 0.4995, 0.4777], ["Si", 0.4979, 0.8313, 0.475], ["Si", 0.5, 0.3335, 0.4775], ["Si", 0.6667, 0.6692, 0.4758], ["Si", 0.8357, 0.0002, 0.4756], ["Si", 0.6671, 0.1679, 0.4751], ["Si", 0.8337, 0.4997, 0.4774], ["Si", 0.9997, 0.8314, 0.478], ["Si", 0.998, 0.3314, 0.4782], ["C", 0.1667, 0.5, 0.465], ["C", 0.3333, 0.8333, 0.465], ["C", 0.1667, 1.0, 0.465], ["C", 0.3333, 0.3333, 0.465], ["C", 0.5, 0.6667, 0.465], ["C", 0.5, 0.1667, 0.465], ["C", 0.6667, 0.5, 0.465], ["C", 0.8333, 0.8333, 0.465], ["C", 0.6667, 1.0, 0.465], ["C", 0.8333, 0.3333, 0.465], ["C", 0.0, 0.6667, 0.465], ["C", 0.0, 0.1667, 0.465], ["Si", 0.1667, 0.5, 0.4287], ["Si", 0.3333, 0.8333, 0.4287], ["Si", 0.1667, 1.0, 0.4287], ["Si", 0.3333, 0.3333, 0.4287], ["Si", 0.5, 0.6667, 0.4287], ["Si", 0.5, 0.1667, 0.4287], ["Si", 0.6667, 0.5, 0.4287], ["Si", 0.8333, 0.8333, 0.4287], ["Si", 0.6667, 1.0, 0.4287], ["Si", 0.8333, 0.3333, 0.4287], ["Si", 0.0, 0.6667, 0.4287], ["Si", 0.0, 0.1667, 0.4287], ["C", 0.1667, 0.6667, 0.4166], ["C", 0.3333, 0.0, 0.4166], ["C", 0.1667, 0.1667, 0.4166], ["C", 0.3333, 0.5, 0.4166], ["C", 0.5, 0.8333, 0.4166], ["C", 0.5, 0.3333, 0.4166], ["C", 0.6667, 0.6667, 0.4166], ["C", 0.8333, 0.0, 0.4166], ["C", 0.6667, 0.1667, 0.4166], ["C", 0.8333, 0.5, 0.4166], ["C", 0.0, 0.8333, 0.4166], ["C", 0.0, 0.3333, 0.4166], ["Si", 0.1667, 0.6667, 0.3804], ["Si", 0.3333, 0.0, 0.3804], ["Si", 0.1667, 0.1667, 0.3804], ["Si", 0.3333, 0.5, 0.3804], ["Si", 0.5, 0.8333, 0.3804], ["Si", 0.5, 0.3333, 0.3804], ["Si", 0.6667, 0.6667, 0.3804], ["Si", 0.8333, 0.0, 0.3804], ["Si", 0.6667, 0.1667, 0.3804], ["Si", 0.8333, 0.5, 0.3804], ["Si", 0.0, 0.8333, 0.3804], ["Si", 0.0, 0.3333, 0.3804], ["C", 1.0, 0.5, 0.3685], ["C", 0.1667, 0.8333, 0.3685], ["C", 0.0, 0.0, 0.3685], ["C", 0.1667, 0.3333, 0.3685], ["C", 0.3333, 0.6667, 0.3685], ["C", 0.3333, 0.1667, 0.3685], ["C", 0.5, 0.5, 0.3685], ["C", 0.6667, 0.8333, 0.3685], ["C", 0.5, 1.0, 0.3685], ["C", 0.6667, 0.3333, 0.3685], ["C", 0.8333, 0.6667, 0.3685], ["C", 0.8333, 0.1667, 0.3685], ["Si", 1.0, 0.5, 0.3322], ["Si", 0.1667, 0.8333, 0.3322], ["Si", 0.0, 0.0, 0.3322], ["Si", 0.1667, 0.3333, 0.3322], ["Si", 0.3333, 0.6667, 0.3322], ["Si", 0.3333, 0.1667, 0.3322], ["Si", 0.5, 0.5, 0.3322], ["Si", 0.6667, 0.8333, 0.3322], ["Si", 0.5, 1.0, 0.3322], ["Si", 0.6667, 0.3333, 0.3322], ["Si", 0.8333, 0.6667, 0.3322], ["Si", 0.8333, 0.1667, 0.3322], ["C", 0.1667, 0.6667, 0.3201], ["C", 0.3333, 0.0, 0.3201], ["C", 0.1667, 0.1667, 0.3201], ["C", 0.3333, 0.5, 0.3201], ["C", 0.5, 0.8333, 0.3201], ["C", 0.5, 0.3333, 0.3201], ["C", 0.6667, 0.6667, 0.3201], ["C", 0.8333, 0.0, 0.3201], ["C", 0.6667, 0.1667, 0.3201], ["C", 0.8333, 0.5, 0.3201], ["C", 0.0, 0.8333, 0.3201], ["C", 0.0, 0.3333, 0.3201], ["H", 0.1667, 0.6667, 0.2996], ["H", 0.3333, 0.0, 0.2996], ["H", 0.1667, 0.1667, 0.2996], ["H", 0.3333, 0.5, 0.2996], ["H", 0.5, 0.8333, 0.2996], ["H", 0.5, 0.3333, 0.2996], ["H", 0.6667, 0.6667, 0.2996], ["H", 0.8333, 0.0, 0.2996], ["H", 0.6667, 0.1667, 0.2996], ["H", 0.8333, 0.5, 0.2996], ["H", 0.0, 0.8333, 0.2996], ["H", 0.0, 0.3333, 0.2996], ["Si", 0.0035, 0.5059, 0.9997], ["Si", 0.1866, 0.8347, 0.0034], ["Si", 0.0026, 0.0013, 0.9983], ["Si", 0.175, 0.3424, 0.0001], ["Si", 0.3305, 0.688, 0.0042], ["Si", 0.3341, 0.1651, 0.9981], ["Si", 0.4861, 0.4983, 1.0], ["Si", 0.6599, 0.8333, 0.9996], ["Si", 0.4774, 0.9791, 0.0024], ["Si", 0.6652, 0.3292, 0.9974], ["Si", 0.8273, 0.6651, 0.9959], ["Si", 0.8331, 0.1637, 0.9975], ["C", 0.1591, 0.6625, 0.0159], ["C", 0.3334, 0.008, 0.0147], ["C", 0.1685, 0.1695, 0.0108], ["C", 0.331, 0.5109, 0.0131], ["C", 0.5043, 0.8347, 0.0153], ["C", 0.4987, 0.3346, 0.0104], ["C", 0.6616, 0.6654, 0.0102], ["C", 0.8335, 0.9979, 0.0108], ["C", 0.6601, 0.1583, 0.0096], ["C", 0.831, 0.4992, 0.0101], ["C", 0.0046, 0.8321, 0.0092], ["C", 0.0003, 0.3339, 0.0101], ["Si", 0.1646, 0.6651, 0.0503], ["Si", 0.3335, 0.0024, 0.0496], ["Si", 0.1667, 0.167, 0.0475], ["Si", 0.333, 0.5025, 0.0489], ["Si", 0.5017, 0.8336, 0.05], ["Si", 0.5002, 0.3338, 0.0473], ["Si", 0.6657, 0.6657, 0.0473], ["Si", 0.8334, 0.9997, 0.0474], ["Si", 0.6647, 0.1642, 0.0472], ["Si", 0.8326, 0.5001, 0.047], ["Si", 0.0011, 0.8324, 0.0472], ["Si", 1.0, 0.333, 0.0474], ["C", 0.1667, 0.5, 0.0602], ["C", 0.3333, 0.8333, 0.0602], ["C", 0.1667, 1.0, 0.0602], ["C", 0.3333, 0.3333, 0.0602], ["C", 0.5, 0.6667, 0.0602], ["C", 0.5, 0.1667, 0.0602], ["C", 0.6667, 0.5, 0.0602], ["C", 0.8333, 0.8333, 0.0602], ["C", 0.6667, 1.0, 0.0602], ["C", 0.8333, 0.3333, 0.0602], ["C", 0.0, 0.6667, 0.0602], ["C", 0.0, 0.1667, 0.0602], ["Si", 0.1667, 0.5, 0.0965], ["Si", 0.3333, 0.8333, 0.0965], ["Si", 0.1667, 1.0, 0.0965], ["Si", 0.3333, 0.3333, 0.0965], ["Si", 0.5, 0.6667, 0.0965], ["Si", 0.5, 0.1667, 0.0965], ["Si", 0.6667, 0.5, 0.0965], ["Si", 0.8333, 0.8333, 0.0965], ["Si", 0.6667, 1.0, 0.0965], ["Si", 0.8333, 0.3333, 0.0965], ["Si", 0.0, 0.6667, 0.0965], ["Si", 0.0, 0.1667, 0.0965], ["C", 0.1667, 0.6667, 0.1086], ["C", 0.3333, 0.0, 0.1086], ["C", 0.1667, 0.1667, 0.1086], ["C", 0.3333, 0.5, 0.1086], ["C", 0.5, 0.8333, 0.1086], ["C", 0.5, 0.3333, 0.1086], ["C", 0.6667, 0.6667, 0.1086], ["C", 0.8333, 0.0, 0.1086], ["C", 0.6667, 0.1667, 0.1086], ["C", 0.8333, 0.5, 0.1086], ["C", 0.0, 0.8333, 0.1086], ["C", 0.0, 0.3333, 0.1086], ["Si", 0.1667, 0.6667, 0.1448], ["Si", 0.3333, 0.0, 0.1448], ["Si", 0.1667, 0.1667, 0.1448], ["Si", 0.3333, 0.5, 0.1448], ["Si", 0.5, 0.8333, 0.1448], ["Si", 0.5, 0.3333, 0.1448], ["Si", 0.6667, 0.6667, 0.1448], ["Si", 0.8333, 0.0, 0.1448], ["Si", 0.6667, 0.1667, 0.1448], ["Si", 0.8333, 0.5, 0.1448], ["Si", 0.0, 0.8333, 0.1448], ["Si", 0.0, 0.3333, 0.1448], ["C", 1.0, 0.5, 0.1567], ["C", 0.1667, 0.8333, 0.1567], ["C", 0.0, 0.0, 0.1567], ["C", 0.1667, 0.3333, 0.1567], ["C", 0.3333, 0.6667, 0.1567], ["C", 0.3333, 0.1667, 0.1567], ["C", 0.5, 0.5, 0.1567], ["C", 0.6667, 0.8333, 0.1567], ["C", 0.5, 1.0, 0.1567], ["C", 0.6667, 0.3333, 0.1567], ["C", 0.8333, 0.6667, 0.1567], ["C", 0.8333, 0.1667, 0.1567], ["Si", 1.0, 0.5, 0.193], ["Si", 0.1667, 0.8333, 0.193], ["Si", 0.0, 0.0, 0.193], ["Si", 0.1667, 0.3333, 0.193], ["Si", 0.3333, 0.6667, 0.193], ["Si", 0.3333, 0.1667, 0.193], ["Si", 0.5, 0.5, 0.193], ["Si", 0.6667, 0.8333, 0.193], ["Si", 0.5, 1.0, 0.193], ["Si", 0.6667, 0.3333, 0.193], ["Si", 0.8333, 0.6667, 0.193], ["Si", 0.8333, 0.1667, 0.193], ["C", 0.1667, 0.6667, 0.2051], ["C", 0.3333, 0.0, 0.2051], ["C", 0.1667, 0.1667, 0.2051], ["C", 0.3333, 0.5, 0.2051], ["C", 0.5, 0.8333, 0.2051], ["C", 0.5, 0.3333, 0.2051], ["C", 0.6667, 0.6667, 0.2051], ["C", 0.8333, 0.0, 0.2051], ["C", 0.6667, 0.1667, 0.2051], ["C", 0.8333, 0.5, 0.2051], ["C", 0.0, 0.8333, 0.2051], ["C", 0.0, 0.3333, 0.2051], ["H", 0.1667, 0.6667, 0.2256], ["H", 0.3333, 0.0, 0.2256], ["H", 0.1667, 0.1667, 0.2256], ["H", 0.3333, 0.5, 0.2256], ["H", 0.5, 0.8333, 0.2256], ["H", 0.5, 0.3333, 0.2256], ["H", 0.6667, 0.6667, 0.2256], ["H", 0.8333, 0.0, 0.2256], ["H", 0.6667, 0.1667, 0.2256], ["H", 0.8333, 0.5, 0.2256], ["H", 0.0, 0.8333, 0.2256], ["H", 0.0, 0.3333, 0.2256], ["N", 0.8287, 0.9146, 0.9091], ["N", 0.9323, 0.7617, 0.7049], ["Sr", 0.4439, 0.9943, 0.5808], ["O", 0.1169, 0.3016, 0.8994], ["Sr", 0.5184, 0.0025, 0.7121], ["N", 0.6319, 0.2472, 0.7304], ["O", 0.6649, 0.3169, 0.9666], ["O", 0.0866, 0.2564, 0.7377], ["O", 0.8274, 0.9601, 0.6588], ["O", 0.8721, 0.347, 0.851], ["Sr", 0.1725, 0.7812, 0.6932], ["Sr", 0.7638, 0.4081, 0.6329], ["O", 0.966, 0.5542, 0.7575], ["N", 0.4682, 0.2258, 0.8499], ["Sr", 0.9854, 0.8645, 0.8833], ["Sr", 0.9282, 0.4015, 0.8061], ["O", 0.534, 0.506, 0.7326], ["Sr", 0.3718, 0.1354, 0.6517], ["N", 0.73, 0.6178, 0.556], ["Sr", 0.0612, 0.1847, 0.6577], ["Sr", 0.8558, 0.0607, 0.76], ["O", 0.5745, 0.5032, 0.8961], ["In", 0.2085, 0.6875, 0.7592], ["O", 0.1754, 0.9467, 0.9135], ["O", 0.9552, 0.9655, 0.5579], ["O", 0.3504, 0.1731, 0.5594], ["Sr", 0.1426, 0.1307, 0.5845], ["O", 0.4917, 0.6705, 0.6767], ["N", 0.0048, 0.6411, 0.6518], ["Sr", 0.3512, 0.6675, 0.944], ["O", 0.317, 0.2422, 0.6927], ["In", 0.5433, 0.3473, 0.7069], ["Sr", 0.8596, 0.9688, 0.8183], ["O", 0.9745, 0.2115, 0.7984], ["In", 0.2868, 0.8477, 0.8957], ["Sr", 0.1745, 0.153, 0.9352], ["N", 0.9093, 0.8639, 0.7725], ["Sr", 0.939, 0.3664, 0.7229], ["Sr", 0.6094, 0.4635, 0.9411], ["O", 0.5199, 0.8617, 0.611], ["Sr", 0.3252, 0.4818, 0.7062], ["O", 0.3797, 0.7033, 0.5567], ["Sr", 0.5526, 0.3729, 0.5834], ["Sr", 0.64, 0.1135, 0.8316], ["O", 0.6513, 0.9107, 0.7317], ["Sr", 0.3543, 0.3758, 0.8724], ["Sr", 0.6884, 0.445, 0.7613], ["O", 0.3642, 0.9404, 0.816], ["O", 0.3519, 0.5926, 0.8598], ["In", 0.4948, 0.3319, 0.813], ["Sr", 0.4272, 0.7497, 0.8216], ["O", 0.4654, 0.864, 0.9147], ["N", 0.8165, 0.6705, 0.9631], ["Sr", 0.1104, 0.4942, 0.8755], ["Sr", 0.2098, 0.5298, 0.5857], ["In", 0.8495, 0.2871, 0.5768], ["O", 0.1363, 0.0523, 0.6293], ["O", 0.3306, 0.1821, 0.7795], ["Sr", 0.8549, 0.131, 0.886], ["N", 0.2515, 0.3883, 0.9672], ["O", 0.0041, 0.0003, 0.9669], ["O", 0.6389, 0.9344, 0.7933], ["Sr", 0.3745, 0.7463, 0.6468], ["O", 0.1744, 0.3344, 0.5593], ["Sr", 0.2241, 0.1228, 0.7343], ["Sr", 0.974, 0.3631, 0.9375], ["N", 0.3979, 0.4624, 0.9665], ["Sr", 0.7186, 0.8103, 0.6971], ["O", 0.7565, 0.2567, 0.9107], ["Sr", 0.6067, 0.0845, 0.9436], ["O", 0.8815, 0.2812, 0.6583], ["O", 0.1824, 0.8467, 0.5599], ["O", 0.0857, 0.9636, 0.8408], ["Sr", 0.6901, 0.3694, 0.8779], ["In", 0.807, 0.851, 0.9464], ["Sr", 0.9506, 0.6979, 0.5798], ["O", 0.7232, 0.6143, 0.6144], ["O", 0.0451, 0.5427, 0.9694], ["In", 0.3044, 0.007, 0.8509], ["O", 0.5389, 0.1987, 0.6164], ["In", 0.844, 0.5773, 0.6827], ["O", 0.6271, 0.833, 0.9686], ["Sr", 0.5798, 0.724, 0.7634], ["Sr", 0.9232, 0.8242, 0.6394], ["N", 0.99, 0.5014, 0.562], ["Sr", 0.1545, 0.9488, 0.7966], ["Sr", 0.214, 0.341, 0.78], ["O", 0.1391, 0.639, 0.9136], ["O", 0.3355, 0.145, 0.9675], ["N", 0.2305, 0.8766, 0.7426], ["Sr", 0.5064, 0.5293, 0.6443], ["O", 0.1308, 0.537, 0.6968], ["N", 0.661, 0.9948, 0.5453], ["Sr", 0.0751, 0.7653, 0.948], ["O", 0.667, 0.2843, 0.7966], ["O", 0.4116, 0.9557, 0.6707], ["In", 0.0716, 0.4827, 0.6554], ["O", 0.8383, 0.1648, 0.9664], ["Sr", 0.6842, 0.0577, 0.6408], ["In", 0.974, 0.7678, 0.7447], ["Sr", 0.6423, 0.7914, 0.5806], ["N", 0.3107, 0.6072, 0.7799], ["O", 0.6999, 0.9448, 0.8529], ["N", 0.5793, 0.5656, 0.5556], ["O", 0.6651, 0.2877, 0.5555], ["N", 0.3305, 0.8301, 0.9798], ["Sr", 0.5824, 0.7592, 0.886], ["N", 0.6368, 0.4288, 0.6706], ["Sr", 0.4975, 0.0594, 0.7744], ["N", 0.2346, 0.4632, 0.6355]]}, "definitions": "The barrier for holes is the channel's valence edge less the insulator's, and that for electrons is the insulator's conduction edge less the channel's. By our own rule, the glass's valence edge passes over one filled level for every 20 anions, which in oxides usually puts it 0.2 to 0.7 eV under the highest, and with nitrogen can put it further. Its conduction edge passes over up to as many empty levels that are spread over fewer than ten atoms.", "notes_on_the_results": {"why_null": "Most of this design's stacks have no gap, so charge can cross their interfaces and pin the line-up. The mean barriers are left null, as are those of each stack with no gap."}, "run_times": ["r²SCAN and HSE06 on the channel's crystal (8 atoms): 8 s on 16 vCPUs (Intel Xeon).", "melt, quench and vibrations of the glass with PET-MAD, 6 runs (106 atoms): 1,932 to 2,002 s each on 4 vCPUs (AMD EPYC).", "r²SCAN relaxation of the glass in the DFT code, 4 runs (106 atoms): 454 to 1,324 s each on 16 vCPUs (Intel Xeon).", "levels of the glass in the DFT code, once with HSE06 and twice with dielectric-dependent PBE0, 4 runs (106 atoms): 477 to 804 s each on 16 vCPUs (Intel Xeon).", "r²SCAN relaxation of the glass in the DFT code, with no result, 2 runs: 532 to 666 s each on 16 vCPUs (Intel Xeon).", "melt and quench of the insulator on the channel with PET-MAD, 10 runs (278 atoms): 475 to 4,343 s each on 16 vCPUs (AMD EPYC, Intel Xeon).", "r²SCAN relaxation of the stack in the DFT code, 10 runs (374 atoms): 410 to 1,245 s each on 16 vCPUs (Intel Xeon)."]}